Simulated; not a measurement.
{"formula": "Ir2Si", "space_group": "Fm-3m", "property": "Mössbauer parameters", "of": {"nucleus": "193Ir"}, "method": {"name": "r²SCAN", "program": "dft", "known_error": "In our tests its isomer shifts missed 7 measured ones by 0.12 mm/s on average, of a range of 2.5, but none was in an alloy."}, "notes": ["The parameters are for atoms at rest. They are calculated with harder PAW data than usual. Velocities are for the γ ray of 73 keV.", "The isomer shift is against Ir metal, from the density at the nucleus by a straight line that is fitted to the measured shifts of 7 sites. So few sites make the known error itself unsure, and five of them are complex ions, which we calculated in salts of our own choice.", "The values leave out spin–orbit coupling."], "values": {"sites": {"Ir": {"isomer_shift_mm_per_s": -0.22, "quadrupole_splitting_mm_per_s": 0}}}, "structure": {"cell": {"a": 5.61}, "sites": [["Ir", "8c", 0.25, 0.25, 0.25], ["Si", "4a", 0, 0, 0]], "relaxed_in": "r²SCAN", "starting_structure": "a calculated one from the Alexandria database"}, "ground_state": {"method": "r²SCAN", "program": "dft", "energy_above_hull_meV_per_atom": 31, "magnetic_order": "none"}, "notes_on_the_results": {"notes": ["By Löwdin's projections, Ir's d orbitals hold 8.09 electrons. These counts move charge from anions to cations, so they compare only between sites with like neighbours, and to about 0.03 electron."]}, "run_times": {"this_property": ["r²SCAN single point with electric field gradients, 2 runs (3 atoms, 800 eV cutoff): 24 s (21×21×21 k-mesh) and 39 s (28×28×28 k-mesh) on 4 vCPUs (AMD EPYC).", "r²SCAN single point (3 atoms, 17×17×17 k-mesh): 6 s on 4 vCPUs (AMD EPYC).", "Together these used 4.6 vCPU-minutes."]}}